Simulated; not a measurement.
{"formula": "Zn2OS", "space_group": "I-42d", "property": "point defect", "of": {"defect": "Li on Zn's site"}, "method": {"name": "r²SCAN supercell at one k-point, searched from several starting structures in PBEsol, corrected for its size, and set against HSE06's band edges", "program": "VASP 6.6.1, with our DFT code for the band edges and the permittivity, and pydefect 0.10.1 for the correction", "known_error": "Twenty-four acceptors' levels were 0.26 eV from measured ones on average, and mostly too deep, and localised holes were up to 0.8 eV too deep; formation energies were 0.5 eV off for Schottky and Frenkel pairs, nearly all in halides, and a like calculation of neutral oxygen vacancies was 0.8 eV off."}, "notes": ["Charges from +1 to −1 were calculated, in a supercell of 64 atoms whose images lie 9.9 Å apart. There, at one mean-value k-point, away from Γ, VASP relaxed ten defect structures with PBEsol, and then, with r²SCAN, the best at each charge that the defect held. A relaxation stops, often at its first step in the second functional, once it is predicted to gain under 4 meV more in the first or 8 meV in the second, and that gain is counted. One that runs out of steps may have up to 50 meV left. The size correction (after Kumagai and Oba) uses a static permittivity of 9.4 to 9.7 by axis.", "The remaining notes are on the crystal's structure and ground state.", "The gap of an oxide of Zn, Cd, In or tetravalent Sn in r²SCAN is often half the real one."], "caution": "Some of these results are doubtful; see the notes after them.", "structure": {"cell": {"a": 4.958, "c": 9.901}, "sites": [["Zn", "8d", 0.1943, 0.25, 0.125], ["O", "4a", 0, 0, 0], ["S", "4b", 0, 0, 0.5]], "relaxed_in": "r²SCAN", "starting_structure": "a calculated one from the Open Quantum Materials Database"}, "values": {"host_band_gap_eV": 2.56, "stable_charges": [0, -1], "further_charges_may_be_stable": true, "transition_levels": [{"charges": "0/-1", "above_valence_band_eV": 0.62, "below_conduction_band_eV": 1.94, "kind": "hole localised at the defect"}], "formation_energy_with_fermi_level_at_valence_band_top_eV": {"0": 1.5, "-1": 2.12}, "formation_energy_with_fermi_level_in_mid_gap_eV": 0.84, "growth_for_these_energies": {"favours_the_defect": "most", "chemical_potentials_from_elements_at_0_K_eV": {"Li": -1.83, "Zn": -0.88}, "in_equilibrium_with": ["the phases into which the crystal would decompose, in its place", "solid ZnO from the Materials Project", "solid ZnS from the Materials Project", "solid Li₂SO₄ from the Materials Project", "solid Li₁₀Zn₄O₉ from the Materials Project"]}, "unpaired_electrons": {"0": 1, "-1": 0}, "capture_of_a_carrier": {"charge_before": 0, "captures": "electron", "zero_phonon_line_eV": 1.94, "relaxation_energy_eV": 0.68, "mean_phonon_energy_meV": 35, "huang_rhys_factor": 19.2, "classical_barrier_to_nonradiative_capture_eV": 0.58, "emission_peak_if_radiative_eV": 1.26, "emission_width_at_300_K_eV": 0.47}}, "ground_state": {"method": "r²SCAN", "program": "our DFT code", "energy_above_hull_meV_per_atom": 65, "magnetic_order": "none"}, "notes_on_the_results": {"notes": ["Aligned by the mean electrostatic potential, HSE06's valence-band top lies 0.57 eV below r²SCAN's, and its conduction-band bottom 0.26 eV above r²SCAN's, whose gap is 1.73 eV with the supercell's settings. Unless it is said below, a deep level stays put while those edges move, so its depth changes by that edge's shift.", "At the level (0/−1) the hole is localised on a pair of S that were 3.57 Å apart. Its energy is taken from the orbital that it empties, in the distorted cell with that orbital filled, since r²SCAN would spread it out, and moves with the valence-band top from r²SCAN to HSE06. It isn't known whether the defect can turn positive, since no starting structure put a second hole into the first one's distortion.", "At a charge of −1, it has 2 O at 1.94 to 2.00 Å and 2 S at 2.41 Å, where Zn had 2 O at 2.00 Å and 2 S at 2.32 Å. At a charge of 0 the defect has the localised hole. It is shared by two S, which close from 3.57 to 3.15 Å and hold 45% and 19% of its orbital.", "These energies put the crystal 65 meV per atom above its competing phases of other formulas, so it is taken as level with them, which narrows the chemical potentials' range or fixes them.", "At a charge of 0 the defect can capture an electron from the conduction-band bottom, which frees 1.94 eV. The atoms then move, by 3.2 amu^½ Å in mass-weighted distance, and give 0.68 eV to phonons, so the emission peaks at 1.26 eV. Of that relaxation, 0.18 eV is the correction for the cell's size, mostly for the ions' polarisation beyond it. The motion and its forces are only those within the cell. By the forces that set off that motion, the phonons' mean energy is 35 meV, and so the Huang–Rhys factor is 19. That makes the band 0.36 eV wide at half its height in the cold, and 0.47 eV at 300 K. The two states' parabolas cross 0.58 eV up, which is the classical barrier to capture without light. Any error in HSE06's gap passes into these energies. Stiff modes rule the phonons' mean energy, so the Huang–Rhys factor is a lower bound. In our tests in GaN, this method's emission peaks were 0.15 to 0.9 eV too low.", "With the Fermi level at the valence-band top, the formation energy is 4.13 eV at a charge of +1. By these runs that charge is never stable, and in a larger cell the defect may not keep it.", "O₂ is taken as no richer than at 1000 K and 1 bar, and all else is at 0 K. With the Fermi level less than 0.44 eV below the conduction-band bottom its energy is below zero, so it would form until it had pushed the Fermi level back. No growth is in equilibrium with so unstable a crystal. Its own atoms' chemical potentials are on average 0.07 eV higher than those that are used, and one element's may be many times that, which would shift the formation energies, but not the levels.", "Only the nearest neighbours are listed, so longer bonds may be left out. HSE06 often makes so wide a gap too narrow, by a few tenths of an eV or, in the widest, by over 2 eV, so levels may lie further from one edge or both than is given, and one just inside the true gap may be missed. The edges' error also passes into the formation energies of charged states, and of those with a shallow or localised carrier."]}, "run_times": {"this_property": ["Our DFT code, r²SCAN single point (8 atoms, 75 k-points): 6 s on 4 vCPUs (Intel Xeon).", "Our DFT code, HSE06 single point with band energies (8 atoms, 75 k-points, bands at 1 k-point): 17 s on 16 vCPUs (AMD EPYC).", "Our DFT code, r²SCAN single point with band energies (8 atoms, 147 k-points, bands at 4 k-points): 8 s on 4 vCPUs (AMD EPYC).", "Our DFT code, r²SCAN DFPT Γ-point phonons, permittivity and Born charges with their ground state (8 atoms, 128 k-points, 432-point k-mesh for the density and further k-points of its own for the field's response): 28 s on 16 vCPUs (AMD EPYC).", "pydefect, finite-size charge corrections, 12 runs: 2 to 3 s each on 4 vCPUs, summing to 27 s.", "Its runs, timed or not, include those on the perfect crystal, and any on an element, but not those behind its hull of competing phases."]}}